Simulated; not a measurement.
{"formula": "LaPd", "space_group": "Cmcm", "property": "surface energy and work function", "of": {"face": "(1 1 0)", "termination": "Pd, with La at 1.04 Å beneath it as cut"}, "method": {"name": "r²SCAN on a slab", "program": "dft", "known_error": "In our r²SCAN tests, work functions were 0.2 eV too low on average and up to 0.7 (37 faces of 16 crystals), and five elements' mean surface energies within 21% of measurement; compounds' are untested."}, "notes": ["The surface stress is rough: in our test on one face of a metal, it went from 0.8 to 1.9 N/m with the mesh and the thickness.", "The cut breaks 21.9 La–Pd (3.10 to 3.17 Å), 14.6 La–La (3.97 to 3.99 Å) and 7.3 Pd–Pd (3.03 Å) bonds per nm², for the two new faces together.", "The slab is bare and stoichiometric. A learned potential (PET-OMat) chose its cut and starting positions, from which r²SCAN relaxed it. A reconstruction may have been missed, and no other thickness was tried."], "structure": {"cell": {"a": 3.97, "b": 11.091, "c": 4.653}, "sites": [["La", "4c", 0, 0.1345, 0.25], ["Pd", "4c", 0, 0.4121, 0.25]], "relaxed_in": "r²SCAN", "starting_structure": "a calculated one from the Materials Project", "slab": {"atoms": 16, "thickness_A": 15.0, "surface_cell": {"a": 4.65, "b": 5.89, "gamma": 90.0}}}, "values": {"surface_energy_J_per_m2": 1.05, "work_function_eV": 3.58, "tensile_surface_stress_averaged_over_directions_N_per_m": 0.5, "outer_atoms_move_out_from_slab_middle_A": {"Pd": -0.36}}, "ground_state": {"method": "r²SCAN", "program": "dft", "energy_above_hull_meV_per_atom": 0, "magnetic_order": "none"}, "notes_on_the_results": {"notes": ["Another cut of this face gives 1.1 J/m²."]}, "run_times": {"this_property": ["The learned potential PET-OMat, first guess at the structure, which DFT may not use (4 atoms): 11 s on 4 vCPUs (AMD EPYC).", "The learned potential PET-OMat, screening and relaxations of candidate slabs, 3 runs (at most 112 atoms): from 24 s (1 face) to 72 s (13 faces) on 16 vCPUs (Intel Xeon), summing to 2.2 min.", "r²SCAN relaxation in a fixed cell, 4 runs (cell with vacuum, 4 steps): from 16 s (12 atoms, 80 k-points) to 31 s (16 atoms, 56 k-points) on 16 vCPUs (AMD EPYC), summing to 92 s.", "r²SCAN single point, 4 runs (cell with vacuum): from 19 s (12 atoms, 168 k-points) to 34 s (16 atoms, 120 k-points) on 16 vCPUs (AMD EPYC), summing to 1.9 min.", "r²SCAN single point, 3 runs (4 atoms): from 26 s (14×14×14 k-mesh) to 48 s (2,016 k-points) on 4 vCPUs (AMD EPYC), summing to 2.0 min.", "Together these used 99 vCPU-minutes.", "These runs were for 4 cuts of its faces together."]}}